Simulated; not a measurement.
{"formula": "RbLaI4", "space_group": "C2/c", "property": "relaxed structure and formation energy", "method": {"name": "r²SCAN+rVV10", "program": "our DFT code"}, "notes": ["A learned potential took the relaxation's first steps, and DFT finished it. No distortion of lower symmetry was looked for, except any that an order of spins or orbitals brings, so the crystal may be unstable against one.", "The values with spin–orbit coupling rest on a further run, with no atom moved. All the others leave it out. In our tests on six compounds, our DFT code and VASP differed by 0.01 eV per atom on average in the coupling's effect on the formation energy.", "The hull is built from a list of measured and predicted phases of these elements, in the same method. Most of those were relaxed by a learned potential and then loosely by DFT, which in a few left the potential's cell as it was.", "A label such as I1 counts that element's sites, in the structure's order.", "The formation energy is relative to bcc Rb, double hcp La and solid I₂.", "Our list of phases has no other structure of this formula, so none was compared.", "The gap of a halide in r²SCAN+rVV10 is typically 25 to 35% too narrow, by our tests.", "With spin–orbit coupling a gap in r²SCAN+rVV10 is usually too narrow, so it needn't be nearer the real one than the gap without."], "values": {"formation_energy_eV_per_atom": -1.666, "energy_above_hull_meV_per_atom": 113, "cohesive_energy_eV_per_atom": 3.48, "band_gap_eV": 3.31, "gap_is_direct": false, "least_direct_gap_eV": 3.33, "density_g_per_cm3": 3.44, "volume_Å3_per_atom": 58.84, "magnetic_order": "none", "formation_energy_with_spin_orbit_eV_per_atom": -1.651, "band_gap_with_spin_orbit_eV": 3.1, "least_direct_gap_with_spin_orbit_eV": 3.14, "dimensions_of_bonding": 3, "is_polar": false, "nearest_neighbours_Å": {"La–I": 3.09, "Rb–I": 3.6}, "neighbours": {"Rb": "6 I (4 at 3.60 and 2 at 3.86 Å)", "La": "6 I (2 at 3.09, 2 at 3.20 and 2 at 3.24 Å) [LaI₆ octahedron, angles 85 to 95°]", "I1": "2 La at 3.20 and 3.24 Å (95° apart) and 1 Rb at 3.86 Å", "I2": "1 La at 3.09 Å and 2 Rb at 3.60 Å"}, "lowest_mixture_of_other_formulas": [{"formula": "Rb2LaI5", "space_group": "Pnma", "share_of_atoms": 0.667, "formation_energy_eV_per_atom": -1.783, "structure_is_from": "the Materials Project"}, {"formula": "LaI3", "space_group": "Cmcm", "share_of_atoms": 0.333, "formation_energy_eV_per_atom": -1.773, "structure_is_from": "the Materials Project"}], "energy_above_that_mixture_meV_per_atom": 113}, "structure": {"cell": {"a": 11.491, "b": 17.155, "c": 8.052, "beta": 117.18}, "sites": [["Rb", "4e", 0, 0.2509, 0.25], ["La", "4e", 0, 0.9274, 0.25], ["I", "8f", 0.1705, 0.0661, 0.1948], ["I", "8f", 0.1914, 0.1938, 0.7296]], "relaxed_in": "r²SCAN+rVV10", "before_relaxation": {"source": "a calculated one from the Alexandria database", "space_group": "C2/c", "cell": {"a": 10.932, "b": 18.707, "c": 8.276, "beta": 110.15}, "sites": [["Rb", "4e", 0, 0.2283, 0.25], ["La", "4e", 0, 0.933, 0.25], ["I", "8f", 0.1687, 0.0589, 0.154], ["I", "8f", 0.1888, 0.1819, 0.7022]]}}, "notes_on_the_results": {"notes": ["Through its 6 I, La shares edges with 2 La. That count leaves out Rb.", "No moments survive from a start with parallel spins.", "The band gap is indirect, from a point near k = (0.4, 0, −0.15) to a point near k = (0, 1, 0.33). The least direct gap lies at a point near k = (0.8, 0, −0.3). Here k is in the reciprocal axes of the conventional cell."], "on_the_method": {"known_error": "On compounds with a large volume per atom in our tests, it missed measured formation enthalpies by 0.06 eV per atom and volumes by 1.7% on average. Its competing phases and elements may have used any of our builds. Put on one zero, their energies agreed within 0.13 meV per atom in nine of ten, but about one magnetic run in fifty ended in another state."}}, "run_times": {"relaxation_and_ground_state": ["The learned potential PET-MAD, first guess at the structure, which DFT may not use (12 atoms): 21 s on 4 vCPUs (AMD EPYC).", "Our DFT code, r²SCAN+rVV10 single point (12 atoms, 18 k-points, spin-polarised): 12 s on 16 vCPUs (Intel Xeon).", "Our DFT code, r²SCAN+rVV10 single point (12 atoms, 12 k-points): 15 s on 4 vCPUs (Intel Xeon).", "Our DFT code, r²SCAN+rVV10 relaxation, 3 runs (12 atoms): from 7 s (16 k-points, 2 steps) to 19 s (60 k-points, 2 steps) on 16 vCPUs, summing to 43 s.", "Our DFT code, r²SCAN+rVV10 single point with band energies, 2 runs (12 atoms, 16 k-points): 15 s (bands at 27 k-points) and 19 s (bands at 46 k-points) on 16 vCPUs (Intel Xeon).", "Our DFT code, r²SCAN+rVV10 single point with band energies (12 atoms, 16 k-points, bands at 10 k-points): 14 s on 4 vCPUs (AMD EPYC).", "Our DFT code, r²SCAN+rVV10+SOC single point with band energies, 2 runs (12 atoms, 12 k-points): 20 s (with a search for the band edges over many further k-points) and 22 s (bands at 11 k-points) on 16 vCPUs (Intel Xeon).", "Together these used 38 vCPU-minutes."]}}